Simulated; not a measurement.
{"formula": "Y3Ag", "space_group": "P4/mmm", "property": "optical response and colour of a metal", "method": {"name": "r²SCAN", "program": "dft", "known_error": "In our tests on 21 metals, its reflectance near 633 nm missed the measured one by 4 percentage points in the median, but by 19 to 28 in copper, TiN and AuAl₂, and in an earlier test by 38 in VN."}, "notes": ["The spectrum is that of independent particles, without local fields or spin–orbit coupling. The free electrons' damping isn't calculated, but taken as 0.1 eV. The transitions between bands are smeared by 0.1 eV, and their lifetimes, which would smooth peaks and dips, are left out.", "A reflectance is a flat surface's at normal incidence, and the colour is that of its mirror reflection in daylight. They and ε are means over polarisations. The film is free-standing and has that mean ε, and the sunlight is AM1.5G. The sphere is far smaller than the wavelength, and a value for a range is a mean over photon energy.", "r²SCAN puts the filled d bands of Ag too high, so any transitions from them begin too low, in a true metal by some tenths of an eV. These are the figures of the magnetic order that is given, and can change much with that order. The plasma energy and colour can be far off if the moments are false.", "The lowest plasmon is taken as the first energy at which ε₁ rises through zero with an ε₂ under 2, or under 5 if that zero is sharp. The strongest peak of energy loss can lie far higher. Over 8 eV ε₁ often grazes zero, so the plasmon can be many eV wide, and another zero could have counted. Its energy hasn't been tested against measurement.", "The remaining notes are on the crystal's structure and ground state.", "r²SCAN can give a metal moments that are too large, or that the real one lacks, and can choose the wrong order."], "caution": "The crystal's structure or ground state is in some doubt; see the notes after the results.", "values": {"unscreened_plasma_energy_of_free_electrons_eV": 3.09, "least_unscreened_plasma_energy_over_polarisations_eV": 2.22, "polarisation_of_plasmon_and_onset": "across c", "lowest_plasmon_eV": 11.72, "interband_onset_eV": null, "reflectance_percent": {"450 nm": 46, "550 nm": 49, "633 nm": 54, "650 nm": 54}, "permittivity_at_633_nm": {"ε1": -3.6, "ε2": 14}, "interband_ε2": {"0.5 eV": 42, "0.75 eV": 28, "1 eV": 27, "1.25 eV": 22, "1.5 eV": 18, "2 eV": 13, "3 eV": 8.4, "5 eV": 4.6}, "plasmonic_quality_−ε1/ε2_at_633_nm": 0.26, "colour_CIELAB": {"L*": 76, "a*": 5, "b*": 4, "C*": 6}, "sunlight_absorbed_by_an_opaque_piece_percent": 46, "daylight_through_a_10_nm_film_percent": 37, "width_of_hyperbolic_range_eV": 0.0, "absorption_of_a_small_sphere_in_water_um2_per_um3": {"400 to 700 nm": 25, "700 to 1350 nm": 7.2}, "mean_interband_ε2_from_800_to_2500_nm": 26}, "structure": {"cell": {"a": 3.639, "c": 8.754}, "sites": [["Y", "1a", 0, 0, 0], ["Y", "2h", 0.5, 0.5, 0.2943], ["Ag", "1b", 0, 0, 0.5]], "relaxed_in": "r²SCAN", "starting_structure": "a calculated one from the Alexandria database"}, "ground_state": {"method": "r²SCAN", "program": "dft", "energy_above_hull_meV_per_atom": 49, "magnetic_order": "ferromagnetic", "kind_of_order_is_decided_in_this_method": false}, "notes_on_the_results": {"notes": ["The free electrons' plasma energy is 3.09 eV (3.4 across c and 2.2 along c). The plasmon is given for light polarised across c, where the crystal conducts best. That polarisation's ε₁ first rises through zero at 4.90 eV, but with an ε₂ of 4.7 that is too damped to count as a plasmon. With such a loss a zero counts only if its width is under a fifth of its energy, and this one's width is 4.71 eV. The lowest zero that is sharp, or has little loss, is the plasmon at 11.72 eV.", "Up to 8 eV, the mean ε₂ of the transitions between bands has a local peak of 5.1 at 7.2 eV. For light polarised across c, the ε₂ of the transitions between bands is already over 1 at 0.3 eV, the lowest energy that is looked at, so no onset is given. A clear window, in which it stays under 1 just above the plasmon, is looked for only where the plasmon lies under 5 eV.", "At 633 nm, depending on the polarisation, it reflects 53% across c and 56% along c, a contrast of 3 points.", "The absorption of a small sphere of it in water has no strong, clear peak between 0.5 and 5 eV, but rises to 74 μm² per μm³ by 5 eV. The sphere's plasmon needs ε₁ near −3.5 and a small ε₂.", "From 0.56 eV to 1.10 eV, ε₁ is negative for one polarisation and positive for another, and that is the widest of several such stretches. But to count as hyperbolic it has to be larger in size than ε₂ in both, and no such range is 0.05 eV wide. Within that stretch it comes nearest at 0.84 eV, where ε is −12 + 26i across c and 13 + 32i along c.", "The remaining notes are on the crystal's structure and ground state.", "The magnetic order is undecided, since the lowest states are too close to rank with confidence."]}, "run_times": {"this_property": ["r²SCAN single point with independent-particle optics (4 atoms, 2,048 k-points, 1,024-point k-mesh for the optics, 76 bands, k·p interpolation between the k-points, spin-polarised): 2.0 min on 4 vCPUs (AMD EPYC)."]}}